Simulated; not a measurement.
{"formula": "Rb3Pu(PO4)2", "space_group": "C2/m", "property": "relaxed structure and formation energy", "method": {"name": "r²SCAN+U (U = 1 eV on Pu)", "program": "dft", "known_error": "On 18 oxides and halides of Np and Pu in our tests, each left out of the fit of its elements' energies, it missed measured formation enthalpies by 0.04 eV per atom on average, but, partly against estimated enthalpies, it put some halides 0.05 to 0.27 too low."}, "notes": ["A learned potential took the relaxation's first steps, and DFT finished it. No distortion of lower symmetry was looked for, except any that an order of spins or orbitals brings, so the crystal may be unstable against one.", "The values with spin–orbit coupling rest on a further run, with no atom moved and the spins started along c. All the others leave it out.", "The hull is built from a list of measured and predicted phases of these elements, in the same method. Most of those were relaxed by a learned potential and then loosely by DFT, which in a few left the potential's cell as it was.", "The energies of the metals with a U, and of O₂, F₂ and Cl₂, each have a shift that is fitted to measured formation enthalpies.", "The density takes Pu's mass number as 244.", "A label such as Rb1 counts that element's sites, in the structure's order.", "The formation energy is relative to bcc Rb, Pu's fitted energy, black P (measured enthalpies usually start from red P or else from white P, which lies higher) and O₂'s fitted energy.", "The moments on plutonium are the spins alone, without the orbital moment, which opposes the spin and is usually as large or larger. The real moments on plutonium, and their order, may be quite different, or they may vanish. With five 5f electrons plutonium's real moment is about 1 μB at most, and with six it is zero, so a larger spin here doesn't mean a larger real moment.", "Plutonium has no stable isotope, so this crystal is radioactive.", "The formation energy isn't corrected for spin–orbit coupling.", "In our tests on NpO₂ and PuO₂, the gap in r²SCAN+U was 0.9 to 1.4 eV too narrow (against the measured gaps in McCleskey et al., J. Appl. Phys. 113, 013515, 2013).", "With spin–orbit coupling a gap in r²SCAN+U is usually too narrow, so it needn't be nearer the real one than the gap without.", "r²SCAN+U can choose the wrong magnetic order, or give one to a crystal that really has none."], "caution": "Some of these results are doubtful; see the notes after them.", "structure": {"cell": {"a": 9.98, "b": 5.747, "c": 8.241, "beta": 91.15}, "sites": [["Rb", "2a", 0, 0, 0], ["Rb", "4i", 0.3136, 0, 0.2365], ["Pu", "2c", 0, 0, 0.5], ["P", "4i", 0.3454, 0, 0.7258], ["O", "4i", 0.22, 0, 0.6117], ["O", "4i", 0.3035, 0, 0.9018], ["O", "8j", 0.0683, 0.2806, 0.3101]], "relaxed_in": "r²SCAN+U (U = 1 eV on Pu)", "before_relaxation": {"source": "a calculated one from the Alexandria database", "space_group": "P-3m1", "cell": {"a": 5.867, "c": 8.243}, "sites": [["Rb", "1a", 0, 0, 0], ["Rb", "2d", "1/3", "2/3", 0.2499], ["Pu", "1b", 0, 0, 0.5], ["P", "2d", "1/3", "2/3", 0.732], ["O", "2d", "1/3", "2/3", 0.9171], ["O", "6i", 0.1883, 0.8117, 0.6657]]}}, "values": {"formation_energy_eV_per_atom": -2.784, "energy_above_hull_meV_per_atom": 0, "band_gap_eV": 2.16, "gap_is_direct": true, "least_direct_gap_eV": 2.16, "density_g_per_cm3": 4.85, "volume_Å3_per_atom": 16.88, "magnetic_order": "ferromagnetic", "kind_of_order_is_decided_in_this_method": false, "net_moment_μB_per_formula_unit": 5.0, "band_gap_with_spin_orbit_eV": 1.99, "dimensions_of_bonding": 3, "is_polar": false, "nearest_neighbours_Å": {"P–O": 1.52, "Pu–O": 2.36, "Rb–O": 2.76}, "neighbours": {"Rb1": "10 O (4 at 3.09, 2 at 3.15 and 4 at 3.56 Å) [2 more O at 3.92 Å]", "Rb2": "10 O at 2.76 to 3.30 Å", "Pu": "6 O at 2.36 Å [PuO₆ octahedron, angles 86 to 94°]", "P": "4 O (1 at 1.52, 1 at 1.55 and 2 at 1.56 Å)", "O1 and O3": "1 P at 1.55 to 1.56 Å, 1 Pu at 2.36 Å and 3 Rb at 2.89 to 3.25 Å", "O2": "1 P at 1.52 Å and 6 Rb (1 at 2.76 and 5 at 3.15 to 3.56 Å)"}, "shortest_distances_of_other_pairs_Å": {"Rb–P": 3.3, "Rb–Rb": 3.65, "Rb–Pu": 3.84}, "lowest_mixture_of_other_formulas": [{"formula": "Rb3PO4", "space_group": "Pnma", "share_of_atoms": 0.571, "formation_energy_eV_per_atom": -2.431, "structure_is_from": "the Materials Project"}, {"formula": "PuPO4", "space_group": "P2_1/c", "share_of_atoms": 0.429, "formation_energy_eV_per_atom": -3.209, "structure_is_from": "the Materials Project"}], "energy_above_that_mixture_meV_per_atom": -19}, "notes_on_the_results": {"notes": ["The lowest orders that were compared lie within 1 meV per magnetic atom of each other, so in this method the crystal would order only below about 10 K, if at all, unless other pairs of spins couple more strongly.", "The crystal's relaxation moved far from the starting structure.", "The crystal's relaxation began in space group P-3m1 with 14 atoms in the primitive cell, and didn't keep that symmetry.", "Through its 6 O, Pu shares corners with 6 P. Through its 4 O, P shares corners with 3 Pu. That count leaves out Rb.", "No other structure of this formula was found to lie lower.", "The magnetic order is undecided, since the lowest states are too close to rank with confidence.", "Occupations of the f shells' natural orbitals, out of 1 for each spin, with U = 1 eV on Pu: Pu, majority 1.00, 0.99 × 4, 0.06 × 2 and minority 0.05, 0.04 × 2, 0.02 × 2, 0.01, 0.00. These 5f orbitals are found without spin–orbit coupling, which would mix them, so the real states are combinations of them.", "The electrons with a U may settle in several states, and this is the lowest that a search found in this cell. The orbitals with a U have less symmetry than the starting structure, and the atoms were free to follow. An order of f orbitals can distort a crystal far more here than it really does.", "The band gap is direct, at the zone-boundary point k = (0.5, 0.5, −0.5). Both edges of the gap belong to the majority spin. The valence bands are as high at a point near k = (0, 0.32, 0), to within 0.01 eV. Here k is in the reciprocal axes of the conventional cell."]}, "run_times": {"relaxation_and_ground_state": ["The learned potential PET-OMat, first guess at the structure, which DFT may not use (14 atoms): 8 s on 4 vCPUs (Intel Xeon).", "r²SCAN+U single point, 13 runs (spin-polarised): from 30 s (14 atoms, 24 k-points, light settings) to 2.4 min (14 atoms, 48 k-points) on 4 vCPUs (Intel Xeon), summing to 16 min.", "r²SCAN+U single point, 5 runs (spin-polarised): from 22 s (28 atoms, 18 k-points, light settings) to 4.8 min (28 atoms, 98 k-points) on 16 vCPUs (Intel Xeon), summing to 8.1 min.", "r²SCAN+U search for the lowest filling of the orbitals, 3 runs (14 atoms, spin-polarised, light settings): from 47 s (16 k-points) to 4.6 min (18 k-points) on 4 vCPUs (Intel Xeon), summing to 8.7 min.", "r²SCAN+U relaxation, 3 runs (14 atoms, 48 k-points, spin-polarised): from 2.0 min (8 steps) to 7.5 min (12 steps) on 16 vCPUs, summing to 12 min.", "r²SCAN+U single point with band energies, 2 runs (14 atoms, 196 k-points, spin-polarised): 68 s (bands at 62 k-points) and 69 s (bands at 91 k-points) on 16 vCPUs (Intel Xeon).", "r²SCAN+U single point with band energies (14 atoms, 24 k-points, bands at 15 k-points, spin-polarised): 73 s on 4 vCPUs (Intel Xeon).", "r²SCAN+U+SOC single point with band energies, 2 runs (14 atoms, 24 k-points): 2.0 min (bands at 15 k-points) and 10 min (with a search for the band edges over many further k-points) on 16 vCPUs (Intel Xeon).", "Together these used 11 vCPU-hours."]}}